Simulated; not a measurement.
{"formula": "K3Tl3CrBr8", "space_group": "C2/m", "property": "relaxed structure and formation energy", "method": {"name": "r²SCAN+U+rVV10 (U = 1 eV on Cr)", "program": "our DFT code", "known_error": "On oxides and halides with a U in our tests, it missed measured formation enthalpies by 0.03 eV per atom and volumes by 2% on average. Its competing phases and elements may have used any of our builds. Put on one zero, their energies agreed within 0.13 meV per atom in nine of ten, but about one magnetic run in fifty ended in another state."}, "notes": ["A learned potential took the relaxation's first steps, and DFT finished it. No distortion of lower symmetry was looked for, except any that an order of spins or orbitals brings, so the crystal may be unstable against one.", "The values with spin–orbit coupling rest on a further run, with no atom moved and the spins started along c. All the others leave it out. In our tests on six compounds, our DFT code and VASP differed by 0.01 eV per atom on average in the coupling's effect on the formation energy.", "The hull is built from a list of measured and predicted phases of these elements, in the same method. Most of those were relaxed by a learned potential and then loosely by DFT, which in a few left the potential's cell as it was.", "The energies of the metals with a U, and of O₂, F₂ and Cl₂, each have a shift that is fitted to measured formation enthalpies.", "A label such as K1 counts that element's sites, in the structure's order.", "The formation energy is relative to bcc K, hcp Tl, Cr's fitted energy and solid Br₂.", "Our list of phases has no other structure of this formula, so none was compared.", "In our tests on five chlorides and bromides, the gap in r²SCAN with a U was up to 1.5 eV too narrow.", "r²SCAN+U+rVV10 can choose the wrong magnetic order, or give one to a crystal that really has none.", "With a U, an order of the d orbitals can distort a crystal far more than it really does."], "caution": "Some of these results are doubtful; see the notes after them.", "values": {"formation_energy_eV_per_atom": -1.324, "energy_above_hull_meV_per_atom": 48, "band_gap_eV": 1.37, "gap_is_direct": false, "least_direct_gap_eV": 1.42, "density_g_per_cm3": 4.32, "volume_Å3_per_atom": 36.46, "magnetic_order": "ferromagnetic", "kind_of_order_is_decided_in_this_method": false, "net_moment_μB_per_formula_unit": 4.0, "formation_energy_with_spin_orbit_eV_per_atom": -1.287, "band_gap_with_spin_orbit_eV": 1.35, "dimensions_of_bonding": 3, "is_polar": false, "nearest_neighbours_Å": {"Cr–Br": 2.6, "K–Br": 3.2, "Tl–Br": 3.27}, "neighbours": {"K1 and K2": "6 Br at 3.20 to 3.28 Å [KBr₆ octahedron, angles 68 to 112°]", "Tl1 and Tl2": "6 Br at 3.27 to 3.35 Å [TlBr₆ octahedron, angles 67 to 113°]", "Cr": "6 Br (4 at 2.60 and 2 at 3.04 Å) [CrBr₆ octahedron, uneven bonds]", "Br1": "3 K (2 at 3.20 and 1 at 3.22 Å) and 3 Tl (2 at 3.28 and 1 at 3.29 Å)", "Br2": "1 Cr at 3.04 Å, 2 K at 3.23 Å and 2 Tl at 3.27 Å", "Br3": "1 Cr at 2.60 Å, 2 K at 3.28 Å and 2 Tl at 3.33 and 3.35 Å"}, "lowest_mixture_of_other_formulas": [{"formula": "Tl4CrBr6", "space_group": "Cccm", "share_of_atoms": 0.55, "formation_energy_eV_per_atom": -0.965, "structure_is_by_analogy": true}, {"formula": "KBr", "space_group": "Fm-3m", "share_of_atoms": 0.367, "formation_energy_eV_per_atom": -1.979, "structure_is_from": "the Materials Project"}, {"formula": "KCrBr3", "space_group": "Pnma", "share_of_atoms": 0.083, "formation_energy_eV_per_atom": -1.38, "structure_is_by_analogy": true}], "energy_above_that_mixture_meV_per_atom": 48}, "structure": {"cell": {"a": 15.812, "b": 9.115, "c": 9.228, "beta": 124.68}, "sites": [["K", "2a", 0, 0, 0], ["K", "4e", 0.25, 0.25, 0], ["Tl", "2d", 0, 0.5, 0.5], ["Tl", "4f", 0.25, 0.25, 0.5], ["Cr", "2b", 0, 0.5, 0], ["Br", "4i", 0.2475, 0, 0.2418], ["Br", "4i", 0.2664, 0, 0.7695], ["Br", "8j", 0.0018, 0.2981, 0.8029]], "relaxed_in": "r²SCAN+U+rVV10 (U = 1 eV on Cr)", "before_relaxation": {"source": "a calculated one from the Alexandria database", "space_group": "R-3m", "cell": {"a": 9.321, "c": 23.104}, "sites": [["K", "9d", 0.5, 0, 0.5], ["Tl", "9e", 0.5, 0, 0], ["Cr", "3b", 0, 0, 0.5], ["Br", "6c", 0, 0, 0.2476], ["Br", "18h", 0.1375, 0.8625, 0.5679]]}}, "notes_on_the_results": {"notes": ["The crystal's relaxation began in space group R-3m with 15 atoms in the primitive cell, and didn't keep that symmetry.", "Through its 6 Br, each Tl shares edges with 4 Tl and 2 Cr. Through its 6 Br, Cr shares edges with 6 Tl. That count leaves out K.", "The magnetic order is undecided, since the lowest states are too close to rank with confidence. The spins lie 9.1 Å or more apart and hardly couple, so they would be paramagnetic at all but the lowest temperatures.", "The gap depends on the order: in r²SCAN+U+rVV10 and on the same k-points, another state, with opposed spins and no net moment, has a gap that is 0.10 eV wider.", "Occupations of the d shells' natural orbitals, out of 1 for each spin, with U = 1 eV on Cr: Cr, majority 0.99 × 3, 0.98, 0.29 and minority 0.16, 0.08, 0.04, 0.03 × 2.", "The electrons with a U may settle in several states, and this is the lowest that a search found in this cell. The orbitals with a U have less symmetry than the starting structure, and the atoms were free to follow.", "The band gap is indirect, from Γ to a point near k = (0.01, 0.45, −0.5). Both edges of the gap belong to the majority spin. The least direct gap within one spin lies at a point near k = (0, 0.5, 0.5). Here k is in the reciprocal axes of the conventional cell."]}, "run_times": {"relaxation_and_ground_state": ["The learned potential PET-OMat, first guess at the structure, which DFT may not use (15 atoms): 11 s on 4 vCPUs (Intel Xeon).", "Our DFT code, r²SCAN+U+rVV10 single point (15 atoms, 16 k-points, spin-polarised): 97 s on 4 vCPUs (Intel Xeon).", "Our DFT code, r²SCAN+U+rVV10 search for the lowest filling of the orbitals, 3 runs (15 atoms, spin-polarised, light settings): from 50 s (6 k-points) to 7.1 min (9 k-points) on 4 vCPUs (Intel Xeon), summing to 10 min.", "Our DFT code, r²SCAN+U+rVV10 single point, 10 runs (15 atoms, spin-polarised): from 20 s (16 k-points, light settings) to 37 s (16 k-points) on 4 vCPUs (Intel Xeon), summing to 4.9 min.", "Our DFT code, r²SCAN+U+rVV10 single point, 8 runs (spin-polarised, light settings): from 13 s (30 atoms, 8 k-points) to 32 s (30 atoms, 15 k-points) on 16 vCPUs (Intel Xeon), summing to 2.4 min.", "Our DFT code, r²SCAN+U+rVV10 relaxation, 6 runs (spin-polarised): from 17 s (15 atoms, 48 k-points, 2 steps) to 55 s (30 atoms, 32 k-points, 2 steps) on 16 vCPUs (Intel Xeon), summing to 3.1 min.", "Our DFT code, r²SCAN+U+rVV10 single point with band energies, 4 runs (15 atoms, spin-polarised): from 15 s (16 k-points, bands at 17 k-points) to 34 s (4×4×4 k-mesh, bands at 66 k-points) on 16 vCPUs (Intel Xeon), summing to 87 s.", "Our DFT code, r²SCAN+U+rVV10+SOC single point with band energies (15 atoms, 16 k-points, bands at 17 k-points): 47 s on 16 vCPUs (Intel Xeon).", "Together these used 3.2 vCPU-hours."]}}